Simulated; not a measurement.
{"fragment": "Ir(CH3C(O)CHC(CH2)O)(acac)2", "formula": "IrC15H20O6", "abbreviations": {"acac": "acetylacetonate, C5H7O2"}, "face": "IrAl(110)", "about": "Part of a network of reactions for the thermal atomic layer deposition of IrAl on itself. The slab was cut from the crystal at rev-vdW-DF2's lattice (a = 3.006 Å), and is 6.5 Å thick, with its lowest 50% of atoms held and Al and Ir outermost. In rev-vdW-DF2 it had the lowest surface energy, by only 1 to 3%, of 8 endings of 5 low-index faces that aren't polar, each in its smallest cell, at chemical potentials midway between those of the film's equilibria with its two neighbouring solids. In rev-vdW-DF2's tests of this slab with Cl, CO and an adatom, a finer k-mesh than the energies' moved an energy of adsorption by up to 0.04 eV (2.2%), a wider cell (where the site was the same) by 0.02 eV (1.0%), and more held layers by 0.08 eV (4.1%), where the percentages are of those energies' mean size.", "method": "Plane-wave PAW DFT. rev-vdW-DF2 made the structures and vibrations, from starts that learned potentials proposed, and r²SCAN+rVV10, optB88-vdW and RPBE are single points on those structures. optB88-vdW is close kin to rev-vdW-DF2, so their agreement shows little, and RPBE has no dispersion, so it binds large fragments too weakly. A star marks what is adsorbed. Each fragment is alone in its cell on a clean face, where a film that grows is crowded and rough. Energies are electronic, with no zero-point energy unless they say so. The slab is Al56Ir56, with its lowest 56 atoms held, in a cell of 1.79 nm² by 25 Å, with a dipole correction. Its k-mesh is 2×2 shifted for structures and 2×2 shifted for energies, which are extrapolated from a Gaussian smearing of 0.2 eV. Each energy had a search for lower electronic states. rev-vdW-DF2's also tested for a magnet, and the other methods have spin only where it found one. Free molecules and solids were relaxed in rev-vdW-DF2 too, in cells and meshes of their own, and each method has one cutoff for them and the slab. Atoms count as bonded within 1.22 times the sum of their covalent radii plus 0.1 Å, and hollows of different stacking aren't told apart. Wavenumbers are with the slab held still, so by the reduced mass the stretch of a bond to one of its atoms is too low, by up to about half where that atom is much the lighter.", "search": "The learned potential PET-MAD relaxed 112 starts, which were made by docking it at random sites. It then tried 96 changes to the lowest. Another learned potential relaxed 144 more starts. DFT relaxed 5 of the proposed structures. Its state came from none of those searches' starts, but from a second search or a saddle's descent.", "known_errors": ["Against 9 binding energies of H, O and small molecules on Ru, Rh and Ir, derived from measurements, the mean absolute error was 0.33 eV (29% of the mean size) in rev-vdW-DF2, 0.49 (43%) in r²SCAN+rVV10, 0.33 (29%) in optB88-vdW and 0.29 (25%) in RPBE. In rev-vdW-DF2, all of them were too strong. RPBE's error is mostly that of NH₃ and two alkanes, which it binds too weakly or not at all. In rev-vdW-DF2, 7 differences between them of over 0.2 eV (0.61 on average) were 25% off, and 100% had the right sign. So rev-vdW-DF2 missed our pass mark (0.2 eV and 25%, with differences under 50% off and 85% right in sign). Trends between faces are barely tested. No measured case had a halogen, a precursor or a large ligand, or was on Mo or a compound.", "In all 26 whole reactions that were checked against tabulated enthalpies (of metal halides, carbonyls and RuO₄), all four methods put the way from the gaseous precursor to the film too far uphill, by a mean 1.6 to 1.9 eV a molecule (47% to 57% of the mean size). Their spread doesn't show this error, and how it's shared among the steps is unknown.", "A random 75 early fragments were searched again, about three times as hard and from another seed. In rev-vdW-DF2 that found a state over 0.1 eV lower (3% of a mean formation energy) in 6 of them, by at most 0.8 eV. The larger ones among them had had about 50 to 65 starts on PET-MAD, where later ones have 112."], "first_starts_that_became_something_else_on_PET-MAD": {"Ir(CH3C(O)CHC(CH2)O)(acac)* + acac*": 2, "Ir(acac)2* + CH3C(O)CHC(CH2)O*": 1}, "formation_energy_eV": {"reaction": "Ir(solid) + 15 CH4(g) + 6 H2O(g) → Ir(CH3C(O)CHC(CH2)O)(acac)2* + 26 H2(g)", "rev-vdW-DF2": 14.91, "r²SCAN+rVV10": 16.35, "optB88-vdW": 14.39, "RPBE": 22.34, "range": "7.95 eV, 47% of their mean size (1.96 eV without RPBE)", "signs": "agree"}, "in_rev-vdW-DF2": {"bonded": "Ir to 2 Al and 1 Ir; C to 1 Ir (×6); C to 1 Al; O to 1 Al (×4); C to 1 Al and 1 Ir", "bonds_to_the_slab_Å": {"Ir1–Ir(s)": [2.66], "Ir1–Al(s)": [3.08, 3.11], "C2–Ir(s)": [2.24], "C5–Al(s)": [2.39], "O6–Al(s)": [1.86], "C7–Al(s)": [2.35], "C7–Ir(s)": [2.48], "C21–Ir(s)": [2.26], "C23–Ir(s)": [2.21], "O28–Al(s)": [1.94], "C33–Ir(s)": [2.2], "O34–Al(s)": [1.86], "C35–Ir(s)": [2.22], "C37–Ir(s)": [2.38], "O42–Al(s)": [1.84]}, "own_bonds_Å": {"C2–C5": 1.43, "C5–O6": 1.32, "C5–C7": 1.49, "C7–C9": 1.45, "C9–C10": 1.5, "Ir1–O14": 2.0, "C9–O14": 1.28, "C15–C19": 1.5, "Ir1–O20": 1.98, "C19–O20": 1.28, "C19–C21": 1.44, "C21–C23": 1.46, "C23–C24": 1.52, "Ir1–O28": 2.04, "C23–O28": 1.41, "C29–C33": 1.52, "Ir1–O34": 2.02, "C33–O34": 1.43, "C33–C35": 1.51, "C35–C37": 1.44, "C37–C38": 1.51, "C37–O42": 1.35}, "bader_charge_e": -2.8, "bader_charges_e": {"Ir1": 0.95, "C2": -0.11, "C5": 0.59, "O6": -1.28, "C7": -0.28, "C9": 0.78, "C10": 0.03, "O14": -1.07, "C15": -0.0, "C19": 0.73, "O20": -1.07, "C21": -0.12, "C23": 0.36, "C24": -0.01, "O28": -1.18, "C29": 0.02, "C33": 0.37, "O34": -1.2, "C35": -0.1, "C37": 0.59, "C38": 0.02, "O42": -1.3}, "work_function_eV": {"clean": 5.18, "with_it": 4.18}, "d_band_centre_of_the_bonded_atoms_when_clean_eV": -1.7, "largest_move_of_a_slab_atom_Å": 0.39, "poses_and_their_eV_above_it_on_the_structures_mesh": [["Ir to 2 Al and 1 Ir; C to 1 Ir (×6); C to 1 Al; O to 1 Al (×4); C to 1 Al and 1 Ir", 0.0], ["Ir to 1 Al and 1 Ir; C to 1 Ir (×6); O to 1 Al (×3); O to 1 Al and 1 Ir", 0.13], ["Ir to 1 Al and 1 Ir; C to 1 Ir (×6); O to 1 Ir; O to 1 Al (×3)", 0.25], ["Ir to 1 Ir; C to 1 Ir (×4); C to 1 Al; O to 1 Al (×3); O to 1 Al and 1 Ir", 0.34], ["Ir to 2 Al and 1 Ir; C to 1 Ir (×5); O to 1 Al (×3)", 0.36]], "structure_Å": "Ir1 0.00 0.00 2.34; C2 -0.41 5.56 2.08; H3 -0.22 6.54 2.54; H4 -1.31 5.06 2.44; C5 0.75 4.76 1.88; O6 1.96 5.30 1.81; C7 0.73 3.28 1.80; H8 -0.30 2.87 1.92; C9 1.56 2.54 2.74; C10 2.74 3.12 3.46; H11 2.40 3.92 4.14; H12 3.23 2.33 4.03; H13 3.45 3.58 2.76; O14 1.18 1.39 3.15; C15 -3.94 1.30 3.36; H16 -4.72 1.49 2.59; H17 -4.43 0.77 4.20; H18 -3.56 2.26 3.72; C19 -2.83 0.47 2.79; O20 -1.64 0.90 2.98; C21 -3.17 -0.78 2.16; H22 -4.19 -1.10 2.43; C23 -2.29 -1.92 1.93; C24 -2.68 -3.19 2.68; H25 -3.76 -3.38 2.63; H26 -2.38 -3.05 3.73; H27 -2.14 -4.07 2.30; O28 -0.89 -1.79 1.95; C29 1.89 -2.79 3.04; H30 0.83 -3.05 2.92; H31 2.47 -3.72 3.12; H32 2.02 -2.21 3.97; C33 2.40 -1.98 1.86; O34 1.82 -0.68 1.79; C35 3.88 -1.73 1.94; H36 4.42 -2.60 2.34; C37 4.63 -0.51 2.12; C38 5.95 -0.63 2.87; H39 5.74 -0.37 3.92; H40 6.68 0.09 2.48; H41 6.38 -1.65 2.83; O42 4.18 0.75 2.07; Al(s) -0.40 -2.11 0.09; Al(s) 1.99 -0.19 0.00; Ir(s) -0.51 0.60 -0.20; Ir(s) -0.51 5.79 -0.14; Al(s) 2.20 5.00 -0.01; Al(s) -0.52 3.17 -0.19; Ir(s) 1.94 2.37 -0.16; Ir(s) -2.97 -1.19 -0.05; Ir(s) 2.10 -2.90 -0.12; Ir(s) 4.55 -1.27 -0.13; Al(s) 4.40 1.47 0.38"}, "run_times": ["a search for a fragment's poses with the learned potential PET-MAD (154 atoms): 1,915 s on 16 vCPUs (AMD EPYC).", "relaxations with a learned potential, and not DFT (154 atoms): 45 s on one shared H100.", "rev-vdW-DF2 relaxation of a slab, 6 runs (112 to 154 atoms): 81 to 1,143 s each on 16 vCPUs (AMD EPYC, Intel Xeon).", "rev-vdW-DF2 single point on a slab, with a search for lower electronic states, 3 runs (112 to 154 atoms): 57 to 543 s each on 16 vCPUs (AMD EPYC).", "r²SCAN+rVV10 single point on a slab, with a search for lower electronic states, 2 runs (112 to 154 atoms): 244 to 245 s each on 16 vCPUs (AMD EPYC).", "optB88-vdW single point on a slab, with a search for lower electronic states, 2 runs (112 to 154 atoms): 60 to 75 s each on 16 vCPUs (AMD EPYC).", "RPBE single point on a slab, with a search for lower electronic states, 2 runs (112 to 154 atoms): 50 to 54 s each on 16 vCPUs (AMD EPYC, Intel Xeon).", "rev-vdW-DF2 force constants of an adsorbate by finite differences in the DFT code, 7 runs (154 atoms): 1,461 to 3,737 s each on 16 vCPUs (AMD EPYC, Intel Xeon)."]}